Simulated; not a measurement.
{"formula": "CrMnAs2", "space_group": "P-3m1", "property": "magnetic ground state among collinear orders", "method": {"name": "r²SCAN", "program": "dft", "known_error": "On metals of V to Ni other than oxides and halides in our tests, it told rightly whether a magnet has a net moment or is an antiferromagnet in 82 of 96, made strong magnets' net moments 14% too large on average, and gave moments to 13 of 22 that have no magnetic order. Its competing phases and elements may have used any of our builds. Put on one zero, their energies agreed within 0.13 meV per atom in nine of ten, but about one magnetic run in fifty ended in another state."}, "notes": ["The moments are spins alone, and a site's is that within a sphere whose radius is about 0.4 of its atom's shortest bond.", "The polarisation is averaged over about 0.1 eV.", "Moments that are too large can reverse the polarisation's sign, as they do in iron.", "r²SCAN puts the magnetic metals Cr, Fe and Co too low in energy beside many of their compounds, so one that has been made can seem unstable, most of all where that element is among its competing phases.", "In our tests r²SCAN made most magnetic metals' net moments too large, a few by over half. A weak moment can be several times too large, and even a large one may not be real."], "caution": "Some of these results are doubtful; see the notes after them.", "values": {"magnetic_order": "ferromagnetic", "kind_of_order_is_decided_in_this_method": true, "net_moment_μB_per_formula_unit": 6.92, "magnetisation_T": 1.16, "site_moments_μB": {"Cr": 3.15, "Mn": 3.84, "As": -0.2}, "spin_polarisation_at_fermi_level_percent": 55, "list_of_orders": [{"order": "parallel spins", "energy_meV_per_magnetic_atom": 0}, {"order": "spins opposed in none of the Cr–Mn pairs at 2.95 Å and 1/3 of the Cr–Cr pairs at 3.69 Å", "energy_meV_per_magnetic_atom": 62}, {"order": "spins opposed in half of the Cr–Mn pairs at 2.95 Å and 1/3 of the Cr–Cr pairs at 3.69 Å", "energy_meV_per_magnetic_atom": 67}, {"order": "spins opposed in all of the Cr–Mn pairs at 2.95 Å and 2/3 of the Cr–Cr pairs at 3.69 Å", "energy_meV_per_magnetic_atom": 81}, {"order": "Cr opposed to Mn (spins opposed in all of the Cr–Mn pairs at 2.95 Å and none of the Cr–Cr pairs at 3.69 Å)", "energy_meV_per_magnetic_atom": 112}]}, "structure": {"cell": {"a": 3.689, "c": 5.905}, "sites": [["Cr", "1a", 0, 0, 0], ["Mn", "1b", 0, 0, 0.5], ["As", "2d", "1/3", "2/3", 0.2465]], "relaxed_in": "r²SCAN", "starting_structure": "a calculated one from the Open Quantum Materials Database"}, "ground_state": {"method": "r²SCAN", "program": "dft", "energy_above_hull_meV_per_atom": 8}, "notes_on_the_results": {"notes": ["By their coarse meshes of k-points, the list's energies can be several meV off.", "The crystal's relaxation began in space group P2_1/m with 8 atoms in the primitive cell, and ended within 0.03 Å of the higher symmetry of space group P-3m1.", "The crystal lies 8 meV per atom above another structure of this formula, one from OQMD in space group Pnnm.", "This is the lowest state found from 19 collinear starts. The list's distances and energies, per Cr or Mn atom, are from rougher runs with fewer k-points, on the structure relaxed from parallel spins. With the two compared states relaxed and with the full k-points, the best other state of short period, with Cr opposed to Mn, lies 59 meV per Cr or Mn atom higher. An order that turns over less often, as with two layers up and two down, or unevenly, as with one spin in four, lies closer to parallel spins, at +38 meV per Cr or Mn atom with the full k-points, but isn't counted as the best other state. At least one more order whose period is longer than the shortest in its direction lies closer too, and isn't counted either. The list leaves out further states, from +74 up.", "The best other state, which lay at +112 meV per Cr or Mn atom in the rougher runs, has relaxed into a structure that differs from the ground state's by a strain of up to 5.7% and shifts of up to 0.07 Å. A start with parallel spins that is relaxed from there reaches no clearly lower form."]}}